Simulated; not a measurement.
{"series": "H replaced by X (0.8 per nm², or 1/8 for each (1×1) cell of the unreconstructed face), on Si(100)-(2×1), with one H on each dimer atom", "what_changes": "the halogen X", "about": "These values are gathered from the members' own records, and the series may have further members that aren't given here. A pair of members is compared in the methods that have both. The methods disagree on it if two put it in opposite orders, each by more than any stated margin, and it's otherwise too close to tell if one is within that margin. Signs are counted likewise. A percentage is null where the mean size is within the margin. Agreement between methods doesn't show that they're right.", "quantities": [{"quantity": "the mean energy of H(surface) + HX(g) → X(surface) + H₂(g), in eV", "methods_and_checks": ["r²SCAN+rVV10, on the lowest structures that a search on learned potentials and DFT's relaxations found. A mean or a change counts from the starting surface. RPBE, rev-vdW-DF2 and HSE06 are single points on the r²SCAN+rVV10 structures and lattice, and of those only rev-vdW-DF2 has dispersion. The cell keeps the untreated lattice, so a modified layer can be strained. Energies have no zero-point, thermal or spin–orbit terms, and none is a barrier. Against measurements, r²SCAN+rVV10 overbound atoms on metals by a mean 12% of their bonds (28% for halogens), where RPBE erred by 5%, and its shifts of levels were off by 38%. Both missed our marks. No binding energy was checked on a semiconductor."], "members": [{"member": "F", "note": "The added atoms lie on the surface, and break none of its back bonds.", "r²SCAN+rVV10": -1.02, "RPBE": -0.85, "rev-vdW-DF2": -0.98, "HSE06": -0.83}, {"member": "Cl", "note": "The added atoms lie on the surface, and break none of its back bonds.", "r²SCAN+rVV10": -0.85, "RPBE": -0.65, "rev-vdW-DF2": -0.85, "HSE06": -0.66}, {"member": "Br", "note": "The added atoms lie on the surface, and break none of its back bonds.", "r²SCAN+rVV10": -0.92, "RPBE": -0.69, "rev-vdW-DF2": -0.92, "HSE06": -0.72}, {"member": "I", "note": "The added atoms lie on the surface, and break none of its back bonds.", "r²SCAN+rVV10": -0.96, "RPBE": -0.68, "rev-vdW-DF2": -0.96, "HSE06": -0.73}], "agreement": {"margin": 0.03, "all methods": {"on_each_member's_sign": {"agree": 4, "disagree": 0}, "on_each_pair's_order": {"agree": 3, "disagree": 0, "too_close_to_tell": 3}}, "RPBE against r²SCAN+rVV10": {"on_each_member's_sign": {"agree": 4, "disagree": 0}, "on_each_pair's_order": {"agree": 4, "disagree": 0, "too_close_to_tell": 2}, "mean_difference": 0.22, "mean_absolute_difference_as_percent_of_the_mean_size": 23.5, "mean_absolute_difference_in_changes_between_members_as_percent_of_their_mean_size": 65.5}, "rev-vdW-DF2 against r²SCAN+rVV10": {"on_each_member's_sign": {"agree": 4, "disagree": 0}, "on_each_pair's_order": {"agree": 5, "disagree": 0, "too_close_to_tell": 1}, "mean_difference": 0.01, "mean_absolute_difference_as_percent_of_the_mean_size": 1.1, "mean_absolute_difference_in_changes_between_members_as_percent_of_their_mean_size": 21.8}, "HSE06 against r²SCAN+rVV10": {"on_each_member's_sign": {"agree": 4, "disagree": 0}, "on_each_pair's_order": {"agree": 5, "disagree": 0, "too_close_to_tell": 1}, "mean_difference": 0.203, "mean_absolute_difference_as_percent_of_the_mean_size": 21.6, "mean_absolute_difference_in_changes_between_members_as_percent_of_their_mean_size": 23.6}}}, {"quantity": "the rise of the vacuum level over the slab's inside, in eV", "methods_and_checks": ["r²SCAN+rVV10, on the lowest structures that a search on learned potentials and DFT's relaxations found. A mean or a change counts from the starting surface. RPBE, rev-vdW-DF2 and HSE06 are single points on the r²SCAN+rVV10 structures and lattice, and of those only rev-vdW-DF2 has dispersion. The cell keeps the untreated lattice, so a modified layer can be strained. Energies have no zero-point, thermal or spin–orbit terms, and none is a barrier. Against measurements, r²SCAN+rVV10 overbound atoms on metals by a mean 12% of their bonds (28% for halogens), where RPBE erred by 5%, and its shifts of levels were off by 38%. Both missed our marks. No binding energy was checked on a semiconductor."], "members": [{"member": "F", "r²SCAN+rVV10": 0.19, "RPBE": 0.18, "rev-vdW-DF2": 0.19, "HSE06": 0.21}, {"member": "Cl", "r²SCAN+rVV10": 0.21, "RPBE": 0.2, "rev-vdW-DF2": 0.2, "HSE06": 0.22}, {"member": "Br", "r²SCAN+rVV10": 0.21, "RPBE": 0.19, "rev-vdW-DF2": 0.19, "HSE06": 0.22}, {"member": "I", "r²SCAN+rVV10": 0.19, "RPBE": 0.18, "rev-vdW-DF2": 0.18, "HSE06": 0.21}], "agreement": {"margin": 0.03, "all methods": {"on_each_member's_sign": {"agree": 4, "disagree": 0}, "on_each_pair's_order": {"agree": 0, "disagree": 0, "too_close_to_tell": 6}}, "RPBE against r²SCAN+rVV10": {"on_each_member's_sign": {"agree": 4, "disagree": 0}, "on_each_pair's_order": {"agree": 0, "disagree": 0, "too_close_to_tell": 6}, "mean_difference": -0.0125, "mean_absolute_difference_as_percent_of_the_mean_size": 6.2, "mean_absolute_difference_in_changes_between_members_as_percent_of_their_mean_size": null}, "rev-vdW-DF2 against r²SCAN+rVV10": {"on_each_member's_sign": {"agree": 4, "disagree": 0}, "on_each_pair's_order": {"agree": 0, "disagree": 0, "too_close_to_tell": 6}, "mean_difference": -0.01, "mean_absolute_difference_as_percent_of_the_mean_size": 5.0, "mean_absolute_difference_in_changes_between_members_as_percent_of_their_mean_size": null}, "HSE06 against r²SCAN+rVV10": {"on_each_member's_sign": {"agree": 4, "disagree": 0}, "on_each_pair's_order": {"agree": 0, "disagree": 0, "too_close_to_tell": 6}, "mean_difference": 0.015, "mean_absolute_difference_as_percent_of_the_mean_size": 7.5, "mean_absolute_difference_in_changes_between_members_as_percent_of_their_mean_size": null}}}, {"quantity": "the energy to take off SiX(g), in eV", "methods_and_checks": ["r²SCAN+rVV10. Each value is one local removal from the lowest structure that a search found, with ligands from within 5 Å. What stays behind was only relaxed, so a value is an upper bound, and can jump by several eV between members with the atom that was within reach and how well its hole heals. All the methods share those structures, so their agreement doesn't make such a jump a trend in etching. None has been checked against a measurement. RPBE, rev-vdW-DF2 and HSE06 are single points on the r²SCAN+rVV10 structures and lattice, and of those only rev-vdW-DF2 has dispersion. The cell keeps the untreated lattice, so a modified layer can be strained. Energies have no zero-point, thermal or spin–orbit terms, and none is a barrier."], "members": [{"member": "F", "note": "Bonds cut: 3 Si–Si. It had 1 of its 1 ligand already. With the rest in its lowest known form it would be 6.10 eV in r²SCAN+rVV10.", "r²SCAN+rVV10": 6.26, "RPBE": 5.33, "rev-vdW-DF2": 5.77, "HSE06": 6.17}, {"member": "Cl", "note": "Bonds cut: 3 Si–Si. It had 1 of its 1 ligand already. With the rest in its lowest known form it would be 6.15 eV in r²SCAN+rVV10.", "r²SCAN+rVV10": 6.31, "RPBE": 5.3, "rev-vdW-DF2": 5.87, "HSE06": 6.18}, {"member": "Br", "note": "Bonds cut: 3 Si–Si. It had 1 of its 1 ligand already. With the rest in its lowest known form it would be 6.17 eV in r²SCAN+rVV10.", "r²SCAN+rVV10": 6.33, "RPBE": 5.29, "rev-vdW-DF2": 5.89, "HSE06": 6.18}, {"member": "I", "note": "Bonds cut: 3 Si–Si, 1 Si–H and 1 Si–I. It had none of its 1 ligand, and took 1 from other atoms.", "r²SCAN+rVV10": 6.21, "RPBE": 5.13, "rev-vdW-DF2": 5.77, "HSE06": 6.05}], "agreement": {"margin": 0.03, "all methods": {"on_each_member's_sign": {"agree": 4, "disagree": 0}, "on_each_pair's_order": {"agree": 2, "disagree": 1, "too_close_to_tell": 3}}, "RPBE against r²SCAN+rVV10": {"on_each_member's_sign": {"agree": 4, "disagree": 0}, "on_each_pair's_order": {"agree": 3, "disagree": 1, "too_close_to_tell": 2}, "mean_difference": -1.01, "mean_absolute_difference_as_percent_of_the_mean_size": 16.2, "mean_absolute_difference_in_changes_between_members_as_percent_of_their_mean_size": 117.1}, "rev-vdW-DF2 against r²SCAN+rVV10": {"on_each_member's_sign": {"agree": 4, "disagree": 0}, "on_each_pair's_order": {"agree": 4, "disagree": 0, "too_close_to_tell": 2}, "mean_difference": -0.453, "mean_absolute_difference_as_percent_of_the_mean_size": 7.2, "mean_absolute_difference_in_changes_between_members_as_percent_of_their_mean_size": 36.6}, "HSE06 against r²SCAN+rVV10": {"on_each_member's_sign": {"agree": 4, "disagree": 0}, "on_each_pair's_order": {"agree": 3, "disagree": 0, "too_close_to_tell": 3}, "mean_difference": -0.133, "mean_absolute_difference_as_percent_of_the_mean_size": 2.1, "mean_absolute_difference_in_changes_between_members_as_percent_of_their_mean_size": 56.1}}}]}